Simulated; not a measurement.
{"formula": "KTlCu2Br4", "space_group": "I222", "property": "electric field gradients and quadrupole couplings", "method": {"name": "r²SCAN+rVV10", "program": "dft", "known_error": "In our tests on 74 crystals, 83 quadrupole couplings of various elements lay typically 10% from the measured ones, and within 25% four times in five, though small ones can be far off."}, "notes": ["The gradients are for atoms at rest. Vzz is the tensor's principal value of largest size. A coupling is the size of eQVzz/h, for the isotope's tabulated quadrupole moment Q (Stone, IAEA, INDC(NDS)-0833, 2021).", "Spin–orbit coupling is left out, which can move the gradients at and beside Tl. In our tests it moved some heavy elements' by next to nothing, and Bi's in Bi₂Se₃ by over half.", "We haven't compared a gradient at Tl with measurement, so the known error doesn't cover it.", "The remaining notes are on the crystal's structure and ground state.", "r²SCAN binds monovalent Cu in halides too weakly against divalent Cu and the metal, by 0.3 to 0.5 eV for each Cu atom in our tests against measurement. So it makes the real CuCl, CuBr and CuI unstable, and halides with less Cu too stable.", "r²SCAN+rVV10 puts Cu's and Ag's filled d levels too high, so such a compound's gap is typically 1 to 2 eV too narrow, and can close.", "With spin–orbit coupling a gap in r²SCAN+rVV10 is usually too narrow, so it needn't be nearer the real one than the gap without."], "caution": "Some of these results are doubtful; see the notes after them.", "values": {"sites": {"K": {"Vzz_1e21_V_per_m2": 0.89, "asymmetry": 0.96, "isotope": "39K", "quadrupole_coupling_size_MHz": 1.3, "highest_NQR_line_MHz": 0.742}, "Tl": {"Vzz_1e21_V_per_m2": -3.55, "asymmetry": 0.3}, "Cu": {"Vzz_1e21_V_per_m2": -6.92, "asymmetry": 0.06, "Vzz_axis": "towards a neighbouring Br", "isotope": "63Cu", "quadrupole_coupling_size_MHz": 36.8, "highest_NQR_line_MHz": 18.4}, "Br": {"Vzz_1e21_V_per_m2": 19.4, "asymmetry": 0.38, "isotope": "79Br", "quadrupole_coupling_size_MHz": 145, "highest_NQR_line_MHz": 74.3}}}, "structure": {"cell": {"a": 7.757, "b": 7.747, "c": 7.721}, "sites": [["K", "2a", 0, 0, 0], ["Tl", "2c", 0, 0, 0.5], ["Cu", "4j", 0, 0.5, 0.3314], ["Br", "8k", 0.2046, 0.2996, 0.723]], "relaxed_in": "r²SCAN+rVV10", "starting_structure": "a calculated one from the Alexandria database"}, "ground_state": {"method": "r²SCAN+rVV10", "program": "dft", "energy_above_hull_meV_per_atom": 53, "magnetic_order": "none"}, "notes_on_the_results": {"notes": ["Among the atoms of Cu, Vzz lies along 2 different directions.", "By Löwdin's projections, Cu's d orbitals hold 9.83 electrons, and dxy + dx²−y² − (dxz + dyz)/2 − dz² is +0.13, with z along the axis of Vzz. These counts move charge from anions to cations, so they compare only between sites with like neighbours, and to about 0.03 electron. A positive imbalance makes Vzz more positive, but uneven p orbitals, which aren't counted, often outweigh it.", "Where the asymmetry is near 1, Vzz's sign and axis say little."]}, "run_times": {"this_property": ["r²SCAN+rVV10 single point with electric field gradients (8 atoms, 192 k-points): 21 s on 4 vCPUs (Intel Xeon).", "r²SCAN+rVV10 single point (8 atoms, 192 k-points): 31 s on 4 vCPUs (Intel Xeon).", "Together these used 3.5 vCPU-minutes."]}}